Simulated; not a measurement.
{"formula": "RbFe(SeO3)(SeO4)", "space_group": "R-3m", "property": "magnetocrystalline anisotropy and orbital moments", "method": {"name": "r²SCAN with spin–orbit coupling, in the projected form, by second variation", "program": "dft", "known_error": "On insulators with first-row d³ or high-spin d⁵ ions in our tests, it missed the measured anisotropy by up to 0.35 meV per magnetic atom. On eight of those in the DFT code, second variation missed by up to 0.13 meV, which was half of that crystal's measured value, and gave the wrong sign for one with a tiny anisotropy. r²SCAN has no unique form for spins that can tilt. On 60 random magnets with small cells, in the DFT code but with older PAW data and coarser k-meshes, the spin–orbit part in its multicollinear form, which we trust less, differed from the projected form's by a median of 21%, and had the other sign for 6. In the projected form, second variation came within 10% of self-consistent runs for 56 of the 58 of those that had both."}, "notes": ["These values belong to the calculated collinear order, which may well not be the real one, and another order would have others.", "The anisotropy is for 0 K, and includes the dipolar energy. We haven't tested the orbital moments against measurements.", "An element's sites are numbered as they come in the structure.", "The remaining notes are on the crystal's structure and ground state.", "In our tests on oxides, the gap in r²SCAN with a U missed measured ones by 0.5 eV on average, and was about as often too wide as too narrow.", "r²SCAN+U can choose the wrong magnetic order, or give one to a crystal that really has none."], "caution": "Some of these results are doubtful; see the notes after them.", "values": {"anisotropy_constant_MJ_per_m3": 0.0084, "anisotropy_energy_meV_per_magnetic_atom": 0.0091, "easy_axis": "a", "hard_axis": "[0.50 1 −0.05]", "direction_is_clear_of_the_known_error": false, "orbital_moments_μB": {"spins along a": {"Fe": 0.015}, "spins along [0.50 1 0.27]": {"Fe": 0.016}}}, "structure": {"cell": {"a": 5.447, "c": 40.867}, "sites": [["Rb", "3a", 0, 0, 0], ["Rb", "3b", 0, 0, 0.5], ["Fe", "6c", 0, 0, 0.0981], ["Se", "6c", 0, 0, 0.2289], ["Se", "6c", 0, 0, 0.385], ["O", "6c", 0, 0, 0.3455], ["O", "18h", 0.1594, 0.8406, 0.791], ["O", "18h", 0.1646, 0.8354, 0.6012]], "relaxed_in": "r²SCAN+U (U = 2.5 eV on Fe)", "starting_structure": "a measured one from the Crystallography Open Database"}, "ground_state": {"method": "r²SCAN+U", "program": "dft", "energy_above_hull_meV_per_atom": 0, "magnetic_order": "antiferromagnetic"}, "notes_on_the_results": {"notes": ["In the calculated order, spins are opposed in 2/3 of the Fe–Fe pairs at 5.45 Å and in 1/3 at 6.42 Å. The real crystal's pattern can be another.", "Spin–orbit coupling is added to the collinear state by second variation. In r²SCAN the spin moments within atomic spheres are Fe ±3.90, O2 ±0.12, O3 ±0.04 μB. This calculation leaves out the U, so its moments and gap differ from the ground state's. Without spin–orbit coupling, and on a rough k-mesh, the gap is about 1.9 eV.", "The easiest direction comes out as a. Spins along [0.50 1 0.27] cost 0.0091 meV per magnetic atom more, and along [0.50 1 −0.05], the hardest, 0.0593. The barrier between the first two is K = 0.0084 MJ/m³. K is less than semilocal functionals usually miss by in an insulator, so which direction is easier isn't settled. The order has less symmetry than the crystal, and this is for the domain whose spins are reversed by the shortest step along [110] and kept by that along a.", "In meV per magnetic atom, the energy along [0.50 1 0.27] less that along a is made of +0.0010 from spin–orbit coupling in second variation and +0.0082 from the dipolar fields between the atoms (without a sample's shape). Half the change in each element's spin–orbit energy is Rb +0.0016, Fe −0.0044, Se +0.0096, O −0.0031. That splits what two elements cause together equally between them, and would add up to the first part if second order were exact. Here the shares add up to +0.0037, which is far from it, so they are at best a rough guide to which element causes the anisotropy.", "Orbital moments are means over a site's atoms, projected on orthogonalised (Löwdin) atomic orbitals, in second variation, and positive where parallel to the atom's spin.", "The elements' parts nearly cancel, so second variation may be far off a self-consistent result.", "The dipolar part is summed over the spin density of the run without spin–orbit coupling. It leaves out each atom's field on itself, taking an atom to be all the points that lie nearest to it. With touching spheres as the atoms, it would be +0.0061 meV per magnetic atom, in place of +0.0082.", "In its projected form, r²SCAN sees the spin density only along the direction that is being tested, so a tilt of the spins away from that direction has no exchange field.", "The finest k-mesh has 120 points, with a smearing of 0.05 eV. The directions are compared by their free energies at that smearing. The PAW data and the cutoff, of 594 eV, are the defaults of the DFT code.", "The remaining notes are on the crystal's structure and ground state.", "A non-collinear magnetic order, of which none was calculated, is likely to be lower."]}, "run_times": {"this_property": ["r²SCAN single point (44 atoms, 15 k-points, spin-polarised): 13 s on 16 vCPUs (Intel Xeon).", "NumPy and SciPy, dipolar sum over the spin density: 22 s on 16 vCPUs (Intel Xeon).", "r²SCAN single point with force-theorem magnetic anisotropy, continued from the converged state, 2 runs (44 atoms, 15 k-points, spin-polarised): 44 s and 2.6 min (120-point k-mesh for the non-self-consistent bands) on 16 vCPUs (Intel Xeon).", "Together these used 63 vCPU-minutes."]}}